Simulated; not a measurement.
{"formula": "InVCl2F", "space_group": "P4/mmm", "property": "Bader charges", "method": {"name": "r²SCAN+U (U = 1 eV on V), with Bader's analysis of the density", "program": "our DFT code", "known_error": "In our tests on over 100 crystals, our DFT code's and VASP's mean charges of an element differed by 0.01 e in the median, and by about 0.3 e at most, in perchlorates, where our DFT code's match a calculation with all the electrons."}, "notes": ["A Bader charge is not an oxidation state: in a salt it's usually smaller, and in an alloy it also counts how the atoms share the space.", "Our own script averages the atoms' charges, and gives any maximum of the density on a bond between two like atoms of a non-metal or metalloid to those atoms.", "The remaining notes are on the crystal's structure and ground state.", "In our tests on five chlorides and bromides, the gap in r²SCAN with a U was up to 1.5 eV too narrow. We have tested no fluoride, whose gap may be several eV too narrow.", "r²SCAN+U can choose the wrong magnetic order, or give one to a crystal that really has none."], "values": {"mean_charges_e": {"In": 0.83, "V": 1.55, "Cl": -0.77, "F": -0.83}, "mean_basin_volumes_Å3": {"In": 27.0, "V": 11.1, "Cl": 26.3, "F": 14.8}}, "structure": {"cell": {"a": 5.083, "c": 4.082}, "sites": [["In", "1a", 0, 0, 0], ["V", "1d", 0.5, 0.5, 0.5], ["Cl", "2e", 0, 0.5, 0.5], ["F", "1c", 0.5, 0.5, 0]], "relaxed_in": "r²SCAN+U (U = 1 eV on V)", "starting_structure": "a calculated one from the Alexandria database"}, "ground_state": {"method": "r²SCAN+U", "program": "our DFT code", "energy_above_hull_meV_per_atom": 66, "magnetic_order": "antiferromagnetic"}, "run_times": {"this_property": ["Our DFT code, r²SCAN+U single point with Bader charges (10 atoms, 192 k-points, spin-polarised): 66 s on 4 vCPUs (Intel Xeon)."]}}